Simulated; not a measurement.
{"formula": "NaBiGeO4", "space_group": "Pnma", "property": "relaxed structure and formation energy", "method": {"name": "r²SCAN", "program": "dft", "known_error": "On oxides and halides in our tests, it missed measured formation enthalpies by 0.07 eV per atom and volumes by 1% on average. Its competing phases and elements may have used any of our builds. Put on one zero, their energies agreed within 0.13 meV per atom in nine of ten, but about one magnetic run in fifty ended in another state."}, "notes": ["A learned potential took the relaxation's first steps, and DFT finished it. No distortion of lower symmetry was looked for, except any that an order of spins or orbitals brings, so the crystal may be unstable against one.", "The values with spin–orbit coupling rest on a further run, with no atom moved. All the others leave it out. In our tests on four compounds of Pb, formation energies lay 0.12 eV per atom below measured enthalpies on average without the coupling, and 0.03 below with it.", "The hull is built from a list of measured and predicted phases of these elements, in the same method. Most of those were relaxed by a learned potential and then loosely by DFT, which in a few left the potential's cell as it was.", "Without spin–orbit coupling, which lowers free atoms of Tl, Pb, Bi and Po, the cohesive energy is too high.", "A label such as O1 counts that element's sites, in the structure's order.", "Our list of phases has no other structure of this formula, so none was compared.", "With spin–orbit coupling a gap in r²SCAN is usually too narrow, so it needn't be nearer the real one than the gap without."], "values": {"formation_energy_eV_per_atom": -1.714, "energy_above_hull_meV_per_atom": 1, "cohesive_energy_eV_per_atom": 4.37, "band_gap_eV": 3.41, "gap_is_direct": false, "least_direct_gap_eV": 3.48, "density_g_per_cm3": 5.98, "volume_Å3_per_atom": 14.63, "magnetic_order": "none", "formation_energy_with_spin_orbit_eV_per_atom": -1.641, "band_gap_with_spin_orbit_eV": 2.84, "least_direct_gap_with_spin_orbit_eV": 2.85, "dimensions_of_bonding": 3, "is_polar": false, "nearest_neighbours_Å": {"Ge–O": 1.73, "Bi–O": 2.28, "Na–O": 2.37}, "neighbours": {"Na": "6 O (2 at 2.37, 2 at 2.39 and 2 at 2.48 Å) [NaO₆ octahedron, angles 72 to 108°]", "Bi": "6 O at 2.28 to 2.47 Å [BiO₆ octahedron, angles 69 to 122°]", "Ge": "4 O (1 at 1.73, 1 at 1.75 and 2 at 1.79 Å) [GeO₄ tetrahedron, angles 95 to 117°]", "O1": "1 Ge at 1.75 Å, 1 Bi at 2.28 Å and 2 Na at 2.37 Å", "O2": "1 Ge at 1.73 Å, 2 Na at 2.39 Å and 1 Bi at 2.40 Å", "O3": "1 Ge at 1.79 Å, 2 Bi at 2.33 and 2.47 Å and 1 Na at 2.48 Å"}, "shortest_distances_of_other_pairs_Å": {"Na–Ge": 3.02, "Bi–Ge": 3.12, "Na–Na": 3.48, "Na–Bi": 3.57}, "lowest_mixture_of_other_formulas": [{"formula": "Na2GeO3", "space_group": "Cmc2_1", "share_of_atoms": 0.429, "formation_energy_eV_per_atom": -1.948, "structure_is_from": "the Materials Project"}, {"formula": "Bi4Ge3O12", "space_group": "I-43d", "share_of_atoms": 0.424, "formation_energy_eV_per_atom": -1.602, "structure_is_from": "the Materials Project"}, {"formula": "Bi12GeO20", "space_group": "I23", "share_of_atoms": 0.147, "formation_energy_eV_per_atom": -1.363, "structure_is_from": "the Materials Project"}], "energy_above_that_mixture_meV_per_atom": 1}, "structure": {"cell": {"a": 11.226, "b": 6.966, "c": 5.238}, "sites": [["Na", "4a", 0, 0, 0], ["Bi", "4c", 0.2223, 0.25, 0.4823], ["Ge", "4c", 0.4067, 0.25, 0.9277], ["O", "4c", 0.0491, 0.25, 0.7105], ["O", "4c", 0.4088, 0.25, 0.2573], ["O", "8d", 0.1749, 0.5604, 0.2766]], "relaxed_in": "r²SCAN", "before_relaxation": {"source": "a guess, made by putting other elements into another crystal's structure, and relaxing or resizing it with learned potentials", "space_group": "Pnma", "cell": {"a": 11.304, "b": 6.93, "c": 5.257}, "sites": [["Na", "4a", 0, 0, 0], ["Bi", "4c", 0.2211, 0.25, 0.483], ["Ge", "4c", 0.4054, 0.25, 0.9294], ["O", "4c", 0.0468, 0.25, 0.7079], ["O", "4c", 0.4065, 0.25, 0.2581], ["O", "8d", 0.175, 0.5588, 0.2785]]}}, "notes_on_the_results": {"notes": ["Through its 6 O, Na shares edges with 2 Na, 2 Bi and 2 Ge, and corners with 4 Bi and 2 Ge. Through its 6 O, Bi shares edges with 2 Na and 1 Ge, and corners with 4 Na, 4 Bi (Bi–O–Bi 133°) and 4 Ge. Through its 4 O, Ge shares edges with 2 Na and 1 Bi, and corners with 2 Na and 4 Bi.", "The formation energy is relative to bcc Na, rhombohedral Bi, diamond Ge and O₂ molecules.", "The relaxed crystal is itself among the listed phases, one built by analogy with a form of NaYGeO₄.", "No moments survive from a start with parallel spins.", "The band gap is indirect, from a point near k = (0, 0.33, 0.27) to Γ. The least direct gap lies at a point near k = (0, 0.19, 0.03). Here k is in the reciprocal axes of the conventional cell.", "Without spin–orbit coupling, a wide gap in r²SCAN of an oxide of Bi is typically within about 10% of the measured edge of absorption."]}, "run_times": {"relaxation_and_ground_state": ["The learned potential PET-MAD, first guess at the structure, which DFT may not use (28 atoms): 16 s on 4 vCPUs (AMD EPYC).", "r²SCAN single point, 2 runs (28 atoms): 21 s (18 k-points) and 48 s (24 k-points, spin-polarised) on 4 vCPUs (Intel Xeon).", "r²SCAN single point (28 atoms, 108 k-points): 13 s on 16 vCPUs (Intel Xeon).", "r²SCAN relaxation (28 atoms, 24 k-points, 7 steps): 21 s on 16 vCPUs (Intel Xeon).", "r²SCAN single point with band energies, 2 runs (28 atoms, 24 k-points): 17 s (bands at 30 k-points) and 18 s (bands at 53 k-points) on 16 vCPUs (Intel Xeon).", "r²SCAN single point with band energies (28 atoms, 24 k-points, bands at 11 k-points): 37 s on 4 vCPUs (Intel Xeon).", "r²SCAN+SOC single point with band energies, 2 runs (28 atoms, 18 k-points): 31 s (with a search for the band edges over many further k-points) and 34 s (bands at 16 k-points) on 16 vCPUs (Intel Xeon).", "Together these used 44 vCPU-minutes."]}}